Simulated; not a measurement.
{"material": "Sr₀.₅Ca₀.₅ZrO₃/BaZr₀.₂₅Sn₀.₇₅O₃ on BaZr₀.₂₅Sn₀.₇₅O₃(001)", "family": "junctions of perovskite oxides", "design": {"substrate": "BaZr0.25Sn0.75O3", "face": "001", "first": "Sr0.5Ca0.5ZrO3", "second": "BaZr0.25Sn0.75O3"}, "junction": "Sr₀.₅Ca₀.₅ZrO₃/BaZr₀.₂₅Sn₀.₇₅O₃ on BaZr₀.₂₅Sn₀.₇₅O₃(001)", "structure": "perovskite", "substrate": "BaZr₀.₂₅Sn₀.₇₅O₃", "face": "(001)", "method": {"program": "dft", "version": "0.2.0 for most permittivities and relaxations of superlattices", "settings": "PAW at 520 eV. Each layer is relaxed in r²SCAN as a strained bulk crystal. Its band edges are those of a dielectric-dependent hybrid, which is PBE0 with its share of exact exchange set once to the inverse of the layer's electronic permittivity in r²SCAN. r²SCAN adds the shifts from a finer k-mesh and from spin–orbit coupling. The potentials at the atoms of an r²SCAN superlattice line up the two layers, whose middles are held while the interfaces relax, and the barriers are the mean of its two interfaces'."}, "check_against_measurements": {"summary": "The barrier for holes was compared with five measured junctions (Schafranek et al., 2011; Treske et al., 2015; Baniecki et al., 2017; Kim et al., 2019; Hoffmann et al., 2026), which are too few for a verdict. Two of the five are photoemission values that their authors think 0.3 and 0.4 eV too small, and two more junctions were left out since laboratories disagree. Its mean error was 0.58 eV in a value, more than the measured values' mean size of 0.34 eV, and 0.43 eV in a change between two junctions, which beats predicting no change (0.73 eV) only through one of the five. Two barriers calculated as 1.1 eV were measured as 0.16 and 0.30 eV, and one calculated as −0.54 eV as 0.15 eV. HSE06, which hadn't been chosen beforehand, did better on the same five, with 0.37 eV in a value and 0.16 eV in a change. The barrier for electrons did worse than predicting no change, with a mean error of 1.2 eV on six junctions, whose values were derived from valence offsets and gaps, or from tunnelling fits that their authors call underestimates (Kim et al., 2017 and 2019; Cho et al., 2021). Alloys and the gaps are unchecked.", "properties": {"barrier for holes": {"bar": "missed, with too few cases, an error in a change of 0.43 eV, against a bar of 0.35 and 0.73 for predicting no change, and an error in a value of 0.58 eV, against a bar of 0.17", "least_change_taken_as_resolved": "0.75 eV"}}, "failed": {"barrier for electrons": "an error in a change of 0.83 eV, against a bar of 0.13 and 0.27 for predicting no change"}}, "warnings": "An alloy is one small ordered cell, the interfaces are undoped, and the atoms don't vibrate. Whether a layer could be grown, or would relax its strain, separate or take another structure, is untested. Each bulk layer keeps a centre of inversion, so a ferroelectric is calculated unpolarised. The superlattice's free planes can polarise. In five junctions with a titanate, barring their moves in the plane changed the r²SCAN line-up by up to 0.05 eV. Relaxed in the DFT code's r²SCAN, eleven alloys' lattice constants lay from 0.1% below to 0.8% above the interpolated ones, so an alloy's strains can be out by that much. Two B cations in equal amounts are in rock-salt order, whose gap may be far from a random alloy's. The layers share an AO plane at one interface and a BO₂ plane at the other, and the barriers are the mean of the two. Those planes leave no charge even where the cations' valences differ, so any electron gas is left out.", "definitions": "The barrier for electrons is the second layer's conduction edge less the first's, and that for holes is the first's valence edge less the second's. Of the four methods, the last is the result, and the only one that the check against measurements speaks of. The substrate only sets the lattice in the plane. Strain is positive under tension, against a lattice that in an alloy is interpolated linearly between calculated ones.", "barriers_from_the_first_layer_into_the_second_eV": {"r²SCAN": {"electrons": -1.119, "holes": -0.034}, "HSE06": {"electrons": -1.276, "holes": 0.027}, "dielectric-dependent hybrid": {"electrons": -1.299, "holes": 0.022}, "that hybrid with spin–orbit coupling": {"electrons": -1.289, "holes": 0.025}}, "calculated_alignment": "between straddling and staggered, as one barrier is under 0.1 eV", "layers": [{"material": "Sr₀.₅Ca₀.₅ZrO₃", "is_an_ordered_model_of_an_alloy": true, "strains_along_the_cell_vectors_in_the_plane_percent": [2.19, 2.19], "principal_strains_in_the_plane_percent": [2.19, 2.19], "strain_along_the_growth_percent": -1.17, "mean_bonds_A": {"Zr–O": 2.119}, "mean_B_O_B_angles_degrees": {"in the plane": 152.9, "across the plane": 148.1}, "electronic_permittivity_r2scan": 4.26, "share_of_exact_exchange": 0.235, "orbitals_of_the_edges_r2scan": {"valence": {"O 2p": 0.99, "Zr 4p": 0.009}, "conduction": {"O 2p": 0.025, "Zr 4d": 0.974}}, "gap_eV": {"r²SCAN": 4.267, "HSE06": 5.315, "dielectric-dependent hybrid": 5.922, "that hybrid with spin–orbit coupling": 5.909}, "structure_before_relaxing_A": {"symbols": ["O", "O", "O", "O", "O", "O", "O", "O", "O", "O", "O", "O", "Zr", "Zr", "Zr", "Zr", "Sr", "Ca", "Sr", "Ca"], "cell": [[5.868, 0.0, 0.0], [0.0, 5.868, 0.0], [0.0, 0.0, 8.014933]], "positions": [[1.3203, 1.6137, -0.200384], [4.2543, 1.3203, 0.200384], [1.6137, 4.5477, -0.200384], [4.5477, 4.2543, 0.200384], [0.293385, 0.0, 2.003733], [2.640615, 2.934, 2.003733], [1.3203, 1.6137, 4.20785], [4.2543, 1.3203, 3.807083], [1.6137, 4.5477, 4.20785], [4.5477, 4.2543, 3.807083], [-0.293385, 0.0, 6.0112], [3.227385, 2.934, 6.0112], [0.0, 0.0, 0.0], [2.934, 2.934, 0.0], [0.0, 0.0, 4.007466], [2.934, 2.934, 4.007466], [2.934, 0.0, 2.003733], [0.0, 2.934, 2.003733], [2.934, 0.0, 6.0112], [0.0, 2.934, 6.0112]]}, "structure_after_relaxing_A": {"symbols": ["O", "O", "O", "O", "O", "O", "O", "O", "O", "O", "O", "O", "Zr", "Zr", "Zr", "Zr", "Sr", "Ca", "Sr", "Ca"], "cell": [[5.868, 0.0, 0.0], [0.0, 5.868, 0.0], [0.0, 0.0, 8.025227]], "positions": [[1.225051, 1.712467, 7.590286], [4.174522, 1.239428, 0.310906], [1.693478, 4.628572, 7.714321], [4.642949, 4.155533, 0.434941], [0.482412, 0.280192, 2.006307], [2.347932, 3.00226, 2.006307], [1.225051, 1.712467, 4.447555], [4.174522, 1.239428, 3.701707], [1.693478, 4.628572, 4.32352], [4.642949, 4.155533, 3.577672], [5.385588, -0.280192, 6.01892], [3.520068, 2.86574, 6.01892], [-0.0, -0.0, 0.0], [2.934, 2.934, 0.0], [-0.0, -0.0, 4.012613], [2.934, 2.934, 4.012613], [2.96792, -0.203875, 2.006307], [-0.04581, 2.708076, 2.006307], [2.90008, 0.203875, 6.01892], [0.04581, 3.159924, 6.01892]]}}, {"material": "BaZr₀.₂₅Sn₀.₇₅O₃", "is_an_ordered_model_of_an_alloy": true, "strains_along_the_cell_vectors_in_the_plane_percent": [0.0, 0.0], "principal_strains_in_the_plane_percent": [0.0, 0.0], "strain_along_the_growth_percent": -0.03, "mean_bonds_A": {"Zr–O": 2.091, "Sn–O": 2.069}, "mean_B_O_B_angles_degrees": {"in the plane": 180.0, "across the plane": 180.0}, "electronic_permittivity_r2scan": 4.28, "share_of_exact_exchange": 0.234, "orbitals_of_the_edges_r2scan": {"valence": {"O 2p": 1.0}, "conduction": {"O 2s": 0.209, "O 2p": 0.183, "Zr 5s": 0.028, "Zr 4d": 0.007, "Sn 5s": 0.5, "Ba 5s": 0.009, "Ba 6s": 0.058}}, "gap_eV": {"r²SCAN": 3.115, "HSE06": 4.066, "dielectric-dependent hybrid": 4.645, "that hybrid with spin–orbit coupling": 4.646}, "structure_before_relaxing_A": {"symbols": ["O", "O", "O", "O", "O", "O", "O", "O", "O", "O", "O", "O", "Zr", "Sn", "Sn", "Sn", "Ba", "Ba", "Ba", "Ba"], "cell": [[5.868, 0.0, 0.0], [0.0, 5.868, 0.0], [0.0, 0.0, 8.299]], "positions": [[1.3203, 1.6137, -0.207465], [4.2543, 1.3203, 0.207465], [1.6137, 4.5477, -0.207465], [4.5477, 4.2543, 0.207465], [0.293414, 0.0, 2.07475], [2.640586, 2.934, 2.07475], [1.3203, 1.6137, 4.356965], [4.2543, 1.3203, 3.942035], [1.6137, 4.5477, 4.356965], [4.5477, 4.2543, 3.942035], [-0.293414, 0.0, 6.22425], [3.227414, 2.934, 6.22425], [0.0, 0.0, 0.0], [2.934, 2.934, 0.0], [0.0, 0.0, 4.1495], [2.934, 2.934, 4.1495], [2.934, 0.0, 2.07475], [0.0, 2.934, 2.07475], [2.934, 0.0, 6.22425], [0.0, 2.934, 6.22425]]}, "structure_after_relaxing_A": {"symbols": ["O", "O", "O", "O", "O", "O", "O", "O", "O", "O", "O", "O", "Zr", "Sn", "Sn", "Sn", "Ba", "Ba", "Ba", "Ba"], "cell": [[5.868, 0.0, 0.0], [0.0, 5.868, 0.0], [-2.6e-05, -2.3e-05, 8.296614]], "positions": [[1.477197, 1.477112, 8.296171], [4.390861, 1.477228, 0.000635], [1.477113, 4.390749, 8.295979], [4.390777, 4.390864, 0.000443], [0.000749, -0.000104, 2.096222], [2.932994, 2.934155, 2.085956], [1.46819, 1.468084, 4.148935], [4.399895, 1.468196, 4.147519], [1.468079, 4.399781, 4.149096], [4.399785, 4.399893, 4.147679], [5.867226, 8.1e-05, 6.200393], [2.934981, 2.933822, 6.210659], [-0.0, 0.0, 0.0], [2.934, 2.934, 0.0], [-1.3e-05, -1.2e-05, 4.148307], [2.933987, 2.933988, 4.148307], [2.933842, -2.5e-05, 2.09527], [2.8e-05, 2.934008, 2.095267], [2.934132, 2e-06, 6.201344], [-5.3e-05, 2.933969, 6.201347]]}}], "superlattice": {"thicknesses_A": {"BaZr₀.₂₅Sn₀.₇₅O₃": 22.8, "Sr₀.₅Ca₀.₅ZrO₃": 26.1}, "atoms_held": [1, 3, 6, 8, 11, 14, 17, 20, 23, 26, 29, 31, 34, 36, 39, 42, 45, 48, 51, 53, 56, 59, 63, 66, 70, 73, 76, 79, 82, 85, 89, 92, 95, 98, 102, 105, 108, 111, 115, 118], "structure_before_relaxing_A": {"symbols": ["O", "O", "O", "O", "O", "O", "O", "O", "O", "O", "O", "O", "O", "O", "O", "O", "O", "O", "O", "O", "O", "O", "O", "O", "O", "O", "O", "O", "O", "O", "O", "O", "O", "Zr", "Zr", "Zr", "Sn", "Sn", "Sn", "Sn", "Sn", "Sn", "Sn", "Sn", "Ba", "Ba", "Ba", "Ba", "Ba", "Ba", "Ba", "Ba", "Ba", "Ba", "Ba", "O", "O", "O", "O", "O", "O", "O", "O", "O", "O", "O", "O", "O", "O", "O", "O", "O", "O", "O", "O", "O", "O", "O", "O", "O", "O", "O", "O", "O", "O", "O", "O", "O", "O", "O", "O", "O", "O", "O", "Zr", "Zr", "Zr", "Zr", "Zr", "Zr", "Zr", "Zr", "Zr", "Zr", "Zr", "Zr", "Zr", "Sr", "Sr", "Sr", "Ca", "Ca", "Ca", "Sr", "Sr", "Sr", "Sr", "Ca", "Ca", "Ca"], "cell": [[5.868, 0.0, 0.0], [0.0, 5.868, 0.0], [-7.1e-05, -6.3e-05, 48.897676]], "positions": [[1.477151, 1.477072, 48.897233], [1.477197, 1.477112, 8.296171], [1.477171, 1.477089, 16.592785], [4.390835, 1.477205, 8.297249], [4.390809, 1.477182, 16.593863], [1.477067, 4.390709, 48.897041], [1.477113, 4.390749, 8.295979], [1.477087, 4.390726, 16.592593], [4.390751, 4.390841, 8.297057], [4.390725, 4.390818, 16.593671], [0.000749, 5.867896, 2.096222], [0.000723, 5.867873, 10.392836], [0.000697, 5.86785, 18.68945], [2.932994, 2.934155, 2.085956], [2.932968, 2.934132, 10.38257], [2.932942, 2.934109, 18.679184], [1.46819, 1.468084, 4.148935], [1.468164, 1.468061, 12.445549], [1.468138, 1.468038, 20.742163], [4.399895, 1.468196, 4.147519], [4.399869, 1.468173, 12.444133], [4.399843, 1.46815, 20.740747], [1.468079, 4.399781, 4.149096], [1.468053, 4.399758, 12.44571], [1.468027, 4.399735, 20.742324], [4.399785, 4.399893, 4.147679], [4.399759, 4.39987, 12.444293], [4.399733, 4.399847, 20.740907], [5.867226, 8.1e-05, 6.200393], [5.8672, 5.8e-05, 14.497007], [2.934981, 2.933822, 6.210659], [2.934955, 2.933799, 14.507273], [2.934929, 2.933776, 22.803887], [-0.0, 0.0, -0.0], [5.867974, 5.867977, 8.296614], [5.867948, 5.867954, 16.593228], [2.933974, 2.933977, 8.296614], [2.933948, 2.933954, 16.593228], [5.867987, 5.867988, 4.148307], [5.867961, 5.867965, 12.444921], [5.867935, 5.867942, 20.741535], [2.933987, 2.933988, 4.148307], [2.933961, 2.933965, 12.444921], [2.933935, 2.933942, 20.741535], [2.933842, 5.867975, 2.09527], [2.933816, 5.867952, 10.391884], [2.93379, 5.867929, 18.688498], [2.8e-05, 2.934008, 2.095267], [2e-06, 2.933985, 10.391881], [-2.4e-05, 2.933962, 18.688495], [2.934132, 2e-06, 6.201344], [2.934106, 5.867979, 14.497958], [5.867947, 2.933969, 6.201347], [5.867921, 2.933946, 14.497961], [5.867895, 2.933923, 22.794575], [1.22498, 1.712404, 24.387054], [1.22498, 1.712404, 32.412281], [1.22498, 1.712404, 40.437508], [4.17445, 1.239365, 25.132901], [4.17445, 1.239365, 33.158128], [4.17445, 1.239365, 41.183355], [4.174522, 1.239428, 0.310906], [1.693406, 4.628509, 24.511089], [1.693407, 4.628509, 32.536316], [1.693407, 4.628509, 40.561543], [4.642878, 4.15547, 25.256936], [4.642878, 4.15547, 33.282163], [4.642878, 4.15547, 41.30739], [4.642949, 4.155533, 0.434941], [0.482341, 0.280129, 26.828302], [0.482341, 0.280129, 34.853529], [0.482341, 0.280129, 42.878756], [2.347861, 3.002197, 26.828302], [2.347861, 3.002197, 34.853529], [2.347861, 3.002197, 42.878756], [1.22498, 1.712404, 29.26955], [1.22498, 1.712404, 37.294777], [1.22498, 1.712404, 45.320004], [4.17445, 1.239365, 28.523702], [4.17445, 1.239365, 36.548929], [4.17445, 1.239365, 44.574156], [1.693407, 4.628509, 29.145515], [1.693407, 4.628509, 37.170742], [1.693407, 4.628509, 45.195969], [4.642878, 4.15547, 28.399667], [4.642878, 4.15547, 36.424894], [4.642878, 4.15547, 44.450121], [5.385517, 5.587745, 22.815688], [5.385517, 5.587745, 30.840915], [5.385517, 5.587745, 38.866142], [5.385517, 5.587745, 46.891369], [3.519997, 2.865677, 30.840915], [3.519997, 2.865677, 38.866142], [3.519996, 2.865677, 46.891369], [5.867929, 5.867937, 24.821995], [5.867929, 5.867937, 32.847222], [5.867929, 5.867937, 40.872449], [2.933929, 2.933937, 24.821995], [2.933929, 2.933937, 32.847222], [2.933929, 2.933937, 40.872449], [2.934, 2.934, 0.0], [5.867929, 5.867937, 28.834608], [5.867929, 5.867937, 36.859835], [5.867929, 5.867937, 44.885062], [2.933929, 2.933937, 28.834608], [2.933929, 2.933937, 36.859835], [2.933929, 2.933937, 44.885062], [2.967848, 5.664062, 26.828302], [2.967848, 5.664062, 34.853529], [2.967848, 5.664062, 42.878756], [5.822119, 2.708013, 26.828302], [5.822119, 2.708013, 34.853529], [5.822119, 2.708013, 42.878756], [2.900008, 0.203812, 22.815688], [2.900008, 0.203812, 30.840915], [2.900008, 0.203812, 38.866142], [2.900008, 0.203812, 46.891369], [0.045739, 3.159861, 30.840915], [0.045739, 3.159861, 38.866142], [0.045739, 3.159861, 46.891369]]}, "structure_after_relaxing_A": {"symbols": ["O", "O", "O", "O", "O", "O", "O", "O", "O", "O", "O", "O", "O", "O", "O", "O", "O", "O", "O", "O", "O", "O", "O", "O", "O", "O", "O", "O", "O", "O", "O", "O", "O", "Zr", "Zr", "Zr", "Sn", "Sn", "Sn", "Sn", "Sn", "Sn", "Sn", "Sn", "Ba", "Ba", "Ba", "Ba", "Ba", "Ba", "Ba", "Ba", "Ba", "Ba", "Ba", "O", "O", "O", "O", "O", "O", "O", "O", "O", "O", "O", "O", "O", "O", "O", "O", "O", "O", "O", "O", "O", "O", "O", "O", "O", "O", "O", "O", "O", "O", "O", "O", "O", "O", "O", "O", "O", "O", "O", "Zr", "Zr", "Zr", "Zr", "Zr", "Zr", "Zr", "Zr", "Zr", "Zr", "Zr", "Zr", "Zr", "Sr", "Sr", "Sr", "Ca", "Ca", "Ca", "Sr", "Sr", "Sr", "Sr", "Ca", "Ca", "Ca"], "cell": [[5.868, 0.0, 0.0], [0.0, 5.868, 0.0], [-7.1e-05, -6.3e-05, 48.897676]], "positions": [[1.25395, 1.681112, 48.578242], [1.477197, 1.477112, 8.296171], [1.469136, 1.48122, 16.555846], [4.390835, 1.477205, 8.297249], [4.385417, 1.48017, 16.623186], [1.633733, 4.577159, 48.666752], [1.477113, 4.390749, 8.295979], [1.472221, 4.393269, 16.557281], [4.390751, 4.390841, 8.297057], [4.387171, 4.389619, 16.624424], [0.144399, 5.89677, 2.095779], [0.000723, 5.867873, 10.392836], [0.089204, 5.870394, 18.684997], [2.79903, 2.911845, 2.09724], [2.932968, 2.934132, 10.38257], [2.815737, 2.932745, 18.673957], [1.497316, 1.432796, 4.235489], [1.468164, 1.468061, 12.445549], [1.497907, 1.435111, 20.866464], [4.421857, 1.475477, 4.10904], [4.399869, 1.468173, 12.444133], [4.404971, 1.478562, 20.61546], [1.446645, 4.366923, 4.211276], [1.468053, 4.399758, 12.44571], [1.48283, 4.42517, 20.864756], [4.38794, 4.408019, 4.092094], [4.399759, 4.39987, 12.444293], [4.376146, 4.424583, 20.608843], [5.832089, -0.010094, 6.203556], [5.8672, 5.8e-05, 14.497007], [2.979504, 2.937166, 6.214283], [2.934955, 2.933799, 14.507273], [3.14427, 2.900262, 22.757301], [-0.030317, 0.034763, -0.021975], [5.867974, 5.867977, 8.296614], [5.874519, 5.869845, 16.592428], [2.933974, 2.933977, 8.296614], [2.923427, 2.93588, 16.589877], [5.884085, 5.860968, 4.150381], [5.867961, 5.867965, 12.444921], [5.849923, 5.87252, 20.738128], [2.926066, 2.921209, 4.156471], [2.933961, 2.933965, 12.444921], [2.944177, 2.943386, 20.727887], [2.947695, 5.843364, 2.141935], [2.933816, 5.867952, 10.391884], [2.928155, 5.874275, 18.682115], [0.001049, 2.919727, 2.133601], [2e-06, 2.933985, 10.391881], [-0.008829, 2.938653, 18.670459], [2.940989, -0.007465, 6.211845], [2.934106, 5.867979, 14.497958], [5.866588, 2.928747, 6.210448], [5.867921, 2.933946, 14.497961], [5.875059, 2.952967, 22.739389], [1.32738, 1.627541, 24.593378], [1.22498, 1.712404, 32.412281], [1.226302, 1.713163, 40.423654], [4.265305, 1.291418, 25.086331], [4.17445, 1.239365, 33.158128], [4.175369, 1.246577, 41.181317], [4.177039, 1.248368, 0.139383], [1.75607, 4.651914, 24.563906], [1.693407, 4.628509, 32.536316], [1.689757, 4.630299, 40.556894], [4.666721, 4.15871, 25.186873], [4.642878, 4.15547, 33.282163], [4.636778, 4.163764, 41.309025], [4.595814, 4.205128, 0.204164], [0.467098, 0.232094, 26.847515], [0.482341, 0.280129, 34.853529], [0.487321, 0.299981, 42.868245], [2.368263, 3.026455, 26.839444], [2.347861, 3.002197, 34.853529], [2.334243, 3.000999, 42.8681], [1.226479, 1.70656, 29.256736], [1.22498, 1.712404, 37.294777], [1.20376, 1.741642, 45.327453], [4.176039, 1.232381, 28.51875], [4.17445, 1.239365, 36.548929], [4.166465, 1.247936, 44.571711], [1.694118, 4.618112, 29.171649], [1.693407, 4.628509, 37.170742], [1.712012, 4.66165, 45.161158], [4.65357, 4.140176, 28.39984], [4.642878, 4.15547, 36.424894], [4.644459, 4.164787, 44.455013], [5.578219, 5.843774, 22.764737], [5.377302, 5.582519, 30.847209], [5.385517, 5.587745, 38.866142], [5.440291, 5.610325, 46.872206], [3.527914, 2.858928, 30.844185], [3.519997, 2.865677, 38.866142], [3.467748, 2.887248, 46.87111], [5.918421, 5.827152, 24.841725], [5.867929, 5.867937, 32.847222], [5.867179, 5.873995, 40.866662], [2.92473, 2.905459, 24.844788], [2.933929, 2.933937, 32.847222], [2.929349, 2.936503, 40.86603], [2.964498, 2.969105, -0.023781], [5.868979, 5.856544, 28.846781], [5.867929, 5.867937, 36.859835], [5.872384, 5.878277, 44.865217], [2.947814, 2.939735, 28.84208], [2.933929, 2.933937, 36.859835], [2.908019, 2.935892, 44.868748], [2.975319, 5.684917, 26.788398], [2.967848, 5.664062, 34.853529], [2.969555, 5.666213, 42.875379], [5.844823, 2.672268, 26.834503], [5.822119, 2.708013, 34.853529], [5.806757, 2.717278, 42.879638], [2.934359, 0.058354, 22.679652], [2.89972, 0.207169, 30.84286], [2.900008, 0.203812, 38.866142], [2.911748, 0.186441, 46.907931], [0.055335, 3.158153, 30.838666], [0.045739, 3.159861, 38.866142], [-0.005435, 3.18081, 46.917936]]}}, "run_times": ["r²SCAN relaxation of a strained layer in the DFT code, 4 runs (20 atoms): 57 to 63 s each on 16 vCPUs (Intel Xeon).", "r²SCAN bands and permittivity of a strained layer in the DFT code, 2 runs (20 atoms): 60 to 158 s each on 16 vCPUs (AMD EPYC, Intel Xeon).", "r²SCAN, HSE06, dielectric-dependent hybrid and spin–orbit levels of a strained layer in the DFT code, 2 runs (20 atoms): 163 to 248 s each on 16 vCPUs (AMD EPYC, Intel Xeon).", "r²SCAN relaxation of the superlattice (120 atoms): 361 s on 16 vCPUs (Intel Xeon)."]}